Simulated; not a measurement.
{"formula": "BaCrO4", "space_group": "Cmcm", "property": "elastic stiffness", "method": {"name": "r²SCAN, from the stresses under strains of about 1% with the atoms relaxed, at 0 K", "program": "dft", "known_error": "In our tests of r²SCAN on semiconductors and insulators without moments, the bulk modulus was typically 6% from the measured one (167 crystals), and the shear modulus 4%, mostly too high (57)."}, "notes": ["The constants are the independent ones, in Voigt's notation, with x along a and y in the plane of a and b.", "The first three moduli are a polycrystal's, as Hill's means of Reuss's and Voigt's bounds, and they give the sound speeds and the Debye temperature. The hydrostatic bulk modulus is a single crystal's, in the limit of zero pressure. The minimum conductivity is Cahill's estimate of what vibrations alone would carry in the same solid fully disordered, at high temperature, and isn't the crystal's.", "An elastically stable crystal can still have unstable vibrations.", "The remaining notes are on the crystal's structure and ground state.", "In a chromate or an alkali metal's vanadate, the gap in r²SCAN can be too wide, as four were by 15 to 23% in our tests."], "caution": "Some of these results are doubtful; see the notes after them.", "values": {"bulk_modulus_GPa": 44.0, "shear_modulus_GPa": 14.3, "young_modulus_GPa": 38.8, "poisson_ratio": 0.35, "elastically_stable": true, "elastic_constants_GPa": {"C11": 85.7, "C12": 20.8, "C13": 8.8, "C22": 124, "C23": 19.1, "C33": 96.5, "C44": 12.8, "C55": 2.5, "C66": 6.2}, "density_g_per_cm3": 3.91, "hydrostatic_bulk_modulus_GPa": 43.2, "bulk_modulus_bounds_GPa": [43.2, 44.9], "shear_modulus_bounds_GPa": [7.2, 21.5], "universal_anisotropy_index": 10, "bulk_over_shear_modulus": 3.07, "young_moduli_along_x_y_z_GPa": [81.9, 116, 93.2], "linear_compressibilities_along_x_y_z_per_TPa": [9.55, 5.14, 8.47], "longitudinal_sound_speed_km_per_s": 4.02, "transverse_sound_speed_km_per_s": 1.91, "mean_sound_speed_km_per_s": 2.15, "debye_temperature_K": 245, "minimum_lattice_thermal_conductivity_W_per_m_K": 0.64}, "measured": ["Measured on BaCrO4 (Pnma): bulk modulus 53 GPa.", "Measured on BaCrO4 (Pnma): bulk modulus 53 GPa (high-pressure X-ray diffraction in methanol-ethanol).", "Measured on BaCrO4 (orthorhombic, Pnma): density 4.5 g/cm³ (298 K).", "Measured on BaCrO4 (orthorhombic, barite type, Pnma): density 4.498 g/cm³.", "Measured on BaCrO4 (hashemite, Pnma): density 4.5 g/cm³."], "structure": {"cell": {"a": 7.793, "b": 6.918, "c": 7.981}, "sites": [["Ba", "4c", 0, 0.1512, 0.25], ["Cr", "4c", 0, 0.6529, 0.25], ["O", "8f", 0, 0.2047, 0.5855], ["O", "8g", 0.1688, 0.5114, 0.25]], "relaxed_in": "r²SCAN", "starting_structure": "a calculated one from the Alexandria database"}, "ground_state": {"method": "r²SCAN", "program": "dft", "energy_above_hull_meV_per_atom": 36, "magnetic_order": "none"}, "notes_on_the_results": {"notes": ["The crystal is so anisotropic that its polycrystal's shear modulus, and what follows from that, is only a rough guide.", "The remaining notes are on the crystal's structure and ground state.", "The crystal lies 36 meV per atom above another structure of this formula, one from the Materials Project in space group Pnma."]}, "run_times": {"this_property": ["r²SCAN relaxation in a fixed cell for the elastic constants, 7 runs (12 atoms, 96 k-points): from 6 s (2 steps) to 17 s (5 steps) on 16 vCPUs, summing to 84 s."]}}